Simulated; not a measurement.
{"formula": "Ba3Cu2Zn2As4", "space_group": "P-3m1", "property": "Bader charges", "method": {"name": "r²SCAN+rVV10, with Bader's analysis of the density", "program": "our DFT code", "known_error": "In our tests on over 100 crystals, our DFT code's and VASP's mean charges of an element differed by 0.01 e in the median, and by about 0.3 e at most, in perchlorates, where our DFT code's match a calculation with all the electrons."}, "notes": ["A Bader charge is not an oxidation state: in a salt it's usually smaller, and in an alloy it also counts how the atoms share the space.", "Our own script averages the atoms' charges, and gives any maximum of the density on a bond between two like atoms of a non-metal or metalloid to those atoms.", "Electrons between the atoms, as in an electride, count as an atom's unless the density has a maximum there."], "caution": "The crystal's structure or ground state is in some doubt; see the notes after the results.", "values": {"mean_charges_e": {"Ba": 1.29, "Cu": -0.08, "Zn": 0.54, "As": -1.2}, "mean_basin_volumes_Å3": {"Ba": 26.5, "Cu": 18.0, "Zn": 16.3, "As": 29.8}}, "structure": {"cell": {"a": 4.295, "c": 16.722}, "sites": [["Ba", "1a", 0, 0, 0], ["Ba", "2c", 0, 0, 0.2753], ["Cu", "2d", "1/3", "2/3", 0.1381], ["Zn", "2d", "1/3", "2/3", 0.5566], ["As", "2d", "1/3", "2/3", 0.4027], ["As", "2d", "1/3", "2/3", 0.8624]], "relaxed_in": "r²SCAN+rVV10", "starting_structure": "a calculated one from the Alexandria database"}, "ground_state": {"method": "r²SCAN+rVV10", "program": "our DFT code", "energy_above_hull_meV_per_atom": 21, "magnetic_order": "none"}, "notes_on_the_results": {"notes": ["The remaining notes are on the crystal's structure and ground state.", "The ground state's bands, in r²SCAN+rVV10, touch or overlap only slightly, and that functional can close a real gap."]}, "run_times": {"this_property": ["Our DFT code, r²SCAN+rVV10 single point with Bader charges (11 atoms, 441 k-points): 12 s on 16 vCPUs (AMD EPYC)."]}}